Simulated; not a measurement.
{"formula": "RaAm(PO4)2", "space_group": "C2/c", "property": "band gap", "method": {"name": "HSE06, without phonons or spin–orbit coupling", "program": "our DFT code", "known_error": "We have no test on such magnets, and in our tests on four magnetic dioxides of actinides HSE06 missed the measured gap by 0.3 eV on average."}, "notes": ["The least direct gap is taken within one spin.", "With americium this gap may depend on the code: in our one test, of its diiodide, VASP's was 0.4 eV narrower than our DFT code's.", "Spin–orbit coupling, which is left out, splits a partly filled f shell, and may change this gap markedly.", "Coordinates of k are in the reciprocal axes of the conventional cell.", "The remaining notes are on the crystal's structure and ground state.", "Nearly all the compounds of Am and Ra from which the hull is built are copies of like elements' compounds, so a missing competing phase is likelier than usual.", "A partly filled 5f shell has several states in r²SCAN, and a calculation can end in one that is up to 0.1 eV per atom above the lowest, with another gap and another ranking of the magnetic orders. In our tests against measurement, r²SCAN bound trivalent americium too weakly, by about 0.8 eV for each Am atom, and tetravalent by 0.4. So it can make americium divalent where it really isn't.", "r²SCAN puts the filled 5f levels of americium too high and the empty ones too low, so the real gap may be much wider than r²SCAN's, as it was by 1.5 to 2 eV in our tests of three dioxides.", "r²SCAN can choose the wrong magnetic order, or give one to a crystal that really has none."], "caution": "The crystal's structure or ground state is in some doubt; see the notes after the results.", "values": {"band_gap_eV": 2.03, "gap_type": "indirect", "valence_top_at": "zone-boundary point k = (1, 0, 0)", "conduction_bottom_at": "Γ", "least_direct_gap_eV": 2.07, "least_direct_gap_at": "zone-boundary point k = (1, 0, 0)", "band_gap_with_spin_orbit_eV": null}, "structure": {"cell": {"a": 13.124, "b": 5.345, "c": 9.363, "beta": 103.03}, "sites": [["Ra", "4c", 0.25, 0.25, 0], ["Am", "4e", 0, 0.1924, 0.25], ["P", "8f", 0.0871, 0.2572, 0.6129], ["O", "8f", 0.0285, 0.1908, 0.9104], ["O", "8f", 0.1133, 0.4896, 0.1901], ["O", "8f", 0.1216, 0.272, 0.4652], ["O", "8f", 0.1455, 0.0398, 0.7069]], "relaxed_in": "r²SCAN", "starting_structure": "a guess, made by putting other elements into another crystal's structure, with its cell estimated from like compounds, by learned potentials and a fit to DFT's volumes"}, "ground_state": {"method": "r²SCAN", "program": "our DFT code", "energy_above_hull_meV_per_atom": 0, "band_gap_eV": 0.59, "band_gap_with_spin_orbit_eV": 0.62, "magnetic_order": "ferromagnetic", "kind_of_order_is_decided_in_this_method": false}, "notes_on_the_results": {"notes": ["Both edges belong to the majority spin.", "HSE06 with spin–orbit coupling isn't set up here for magnets. The change that the coupling makes in r²SCAN would leave a gap of 2.06 eV, but what it does to this partly filled shell there needn't hold in HSE06.", "The remaining notes are on the crystal's structure and ground state.", "The ground state's moments on americium are the spins alone, without the orbital moments that spin–orbit coupling brings. The real moments on americium, and their order, may be quite different, or they may vanish.", "The magnetic order is undecided, since the lowest states are too close to rank with confidence."]}, "run_times": {"this_property": ["Our DFT code, HSE06 single point with band energies, 2 runs (24 atoms, 24 k-points, bands at 8 k-points, spin-polarised): 12 to 14 min each on 32 vCPUs (Intel Xeon).", "Our DFT code, PBEsol+U single point, 2 runs (24 atoms, 9 k-points, spin-polarised): 32 to 38 s each on 4 vCPUs (Intel Xeon).", "Our DFT code, PBEsol+U search for the lowest filling of the orbitals (24 atoms, 9 k-points, spin-polarised, light settings): 2.4 min on 4 vCPUs (Intel Xeon).", "Together these used 14 vCPU-hours."]}}